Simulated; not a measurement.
{"formula": "SrMn2S4", "space_group": "Fdd2", "property": "lattice thermal conductivity", "of": {"temperature_K": 600}, "method": {"name": "the phonons' Boltzmann equation with three-phonon, four-phonon and isotope scattering but none by spins, and wave-like tunnelling between branches, on forces from r²SCAN", "program": "The DFT code, phono3py 4.13 and FourPhonon 1.3, with our own scripts for the force constants", "known_error": "In our test of r²SCAN near 300 K on 7 crystals with such strongly damped phonons, it was typically a factor of 1.4 from the measured value, and mostly too low. None of those was a metal or a magnet, or held hydrogen."}, "notes": ["The crystal is taken as perfectly ordered, and any mixing of its elements on one kind of site, as in a solid solution, would usually lower the conductivity, and greatly if their masses differ widely.", "The conductivity is a mean over directions, for the perfect lattice as it is at 0 K, whether or not that survives to this temperature.", "The forces are those of the antiferromagnetic state that was calculated, at 0 K. Heat that the spins carry is left out, and so is their scattering of phonons. That scattering would lower the lattice's part, above all where the spins are disordered. In our test at 300 K, MnF₂, MnO and MnTe, and NiO and Fe₂O₃ with a U, came out at 0.7 to 1.4 times their measured conductivities, but Cr₂O₃ at 3.4 times.", "The strongest bonds set the cubic forces' share, which says little of a loosely held atom.", "The carriers' medians are weighted by the heat that each mode carries, and that of the free path needn't be the product of the other two. These medians follow whichever modes still carry the heat, so more scattering can raise them.", "Branches are counted from the lowest at each wavevector.", "The phonons' mesh has 700 wavevectors, and a listed mode's share of the heat is that of all its equivalent wavevectors together. The modes nearest Γ also stand for the longer waves that the mesh misses, so their shares, and those of the lowest frequencies, depend on the mesh. The four-phonon rates are sampled at random, so the lifetime and share of a mode that is scattered mostly that way can be far off.", "Tunnelling between branches is in the conductivity, and is left out of the shares of the heat and of the medians.", "An element's sites are numbered in the order in which the structure lists them.", "The heat capacity and the diffusivity too are the vibrations' alone.", "Wavevectors q are in the reciprocal axes of the conventional cell.", "The remaining notes are on the crystal's structure and ground state.", "r²SCAN can choose the wrong magnetic order, or give one to a crystal that really has none."], "caution": "Some of these results are doubtful; see the notes after them.", "structure": {"cell": {"a": 11.177, "b": 14.021, "c": 7.877}, "sites": [["Sr", "8a", 0, 0, 0], ["Mn", "16b", 0.0977, 0.0984, 0.5883], ["S", "16b", 0.0503, 0.1249, 0.305], ["S", "16b", 0.111, 0.4172, 0.1168]], "relaxed_in": "r²SCAN", "starting_structure": "a calculated one from the Alexandria database"}, "values": {"conductivity_W_per_m_K": 1.3, "conductivity_by_axis_W_per_m_K": {"a": 1.6, "b": 1.1, "c": 1.2}, "isotopically_pure_conductivity_W_per_m_K": 1.3, "conductivity_in_100_nm_grains_W_per_m_K": 1.0, "conductivity_by_axis_within_one_100_nm_grain_W_per_m_K": {"a": 1.3, "b": 0.84, "c": 0.96}, "frequency_below_which_heat_is_carried_in_100_nm_grains_cm-1": {"50%": 45, "90%": 128}, "percent_of_heat_by_the_lowest_three_branches_in_100_nm_grains": 72, "lattice_thermal_diffusivity_mm2_per_s": 0.69, "isochoric_heat_capacity_MJ_per_m3_K": 1.84, "heat_carriers": {"median_free_path_nm": 15, "median_speed_km_per_s": 2.2, "median_lifetime_ps": 6.5, "percent_of_heat_capacity_that_carries_half_the_heat": 0.61}, "frequency_below_which_heat_is_carried_cm-1": {"50%": 39, "90%": 113}, "percent_of_heat_by_frequency_cm-1": {"0 to 20": 17, "20 to 40": 35, "40 to 60": 23, "60 to 80": 6, "80 to 100": 5, "100 to 120": 4, "120 to 140": 2, "140 to 160": 2, "over 160": 5}, "percent_of_heat_by_branch": {"1": 25, "2": 29, "3": 24, "4": 2, "5": 2, "6": 2, "7 to 42": 16}, "modes_that_carry_the_most_heat": [{"branch": 3, "at": "q = (1/5, 0, 0)", "equivalent_wavevectors": 2, "frequency_cm-1": 27, "speed_km_per_s": 4.4, "lifetime_ps": 22, "percent_of_heat": 3.1}, {"branch": 3, "at": "q = (0, 1/5, 0)", "equivalent_wavevectors": 2, "frequency_cm-1": 22, "speed_km_per_s": 4.5, "lifetime_ps": 25, "percent_of_heat": 2.8}, {"branch": 3, "at": "q = (1/5, 1/5, 1/7)", "equivalent_wavevectors": 8, "frequency_cm-1": 45, "speed_km_per_s": 4.1, "lifetime_ps": 7.2, "percent_of_heat": 2.6}, {"branch": 3, "at": "q = (1/5, 1/5, 0)", "equivalent_wavevectors": 4, "frequency_cm-1": 37, "speed_km_per_s": 4.6, "lifetime_ps": 10, "percent_of_heat": 2.6}, {"branch": 2, "at": "q = (0, 1/5, 1/7)", "equivalent_wavevectors": 4, "frequency_cm-1": 20, "speed_km_per_s": 2.5, "lifetime_ps": 27, "percent_of_heat": 2.1}, {"branch": 3, "at": "q = (1/5, 0, 1/7)", "equivalent_wavevectors": 4, "frequency_cm-1": 39, "speed_km_per_s": 4.2, "lifetime_ps": 9.1, "percent_of_heat": 2.0}, {"branch": 3, "at": "q = (0, 0, 1/7)", "equivalent_wavevectors": 2, "frequency_cm-1": 28, "speed_km_per_s": 4.6, "lifetime_ps": 11, "percent_of_heat": 1.8}, {"branch": 1, "at": "q = (1/5, 0, 0)", "equivalent_wavevectors": 2, "frequency_cm-1": 15, "speed_km_per_s": 2.4, "lifetime_ps": 40, "percent_of_heat": 1.8}], "heat_capacity_weighted_anharmonic_linewidth_percent_of_frequency": 4.5, "cubic_forces_at_classical_thermal_displacements_percent_of_harmonic": 29, "four_phonon_percent_of_heat_carrying_phonons_scattering": 15, "tunnelling_percent_of_conductivity": 21}, "ground_state": {"method": "r²SCAN", "program": "dft", "energy_above_hull_meV_per_atom": 40, "magnetic_order": "antiferromagnetic"}, "notes_on_the_results": {"notes": ["The force constants were fitted to the forces in 100 randomly displaced supercells, without the long-range forces of Born charges, which couldn't be calculated.", "The conductivity would be 15% higher without four-phonon scattering, and 1% higher in the relaxation-time approximation.", "Our own correction for the longest sound waves, which phono3py's mesh samples poorly, gives 11% of the conductivity.", "The grains' walls are taken to scatter every phonon. The conductivity in grains includes 0.26 W/(m K) of tunnelling, which was calculated again with the walls' scattering added to the modes' widths. The values by axis within one grain include tunnelling.", "Tunnelling isn't calculated again for the mean values without four-phonon scattering and with one isotope of each element, but is held at 0.26 W/(m K).", "By the fitted force constants, the lowest optical mode at Γ is 61 cm⁻¹, with 47% of its kinetic energy on S (30% on S1 and 17% on S2), 28% on Mn and 25% on Sr; and the lowest mode of the waves that double the cell, at q = (1/2, 1/2, 1/2), is 43 cm⁻¹, with 49% of its kinetic energy on S (28% on S1 and 21% on S2), 37% on Mn and 14% on Sr. A mode can be low because its atoms are heavy, so these shares needn't show which atom is held most loosely.", "At 600 K its phonons are strongly damped. Heat then also shifts their frequencies, which is left out, and can change the value by a third or more.", "A separate calculation of its harmonic spectrum, by frozen waves, found no imaginary mode at its own wavevectors.", "The remaining notes are on the crystal's structure and ground state.", "Without a U, the gap in r²SCAN of a compound with moments on an open d shell can be several times too narrow."]}, "run_times": {"this_property": ["Drawing of randomly displaced supercells: 1 s on 4 vCPUs (Intel Xeon).", "r²SCAN single point, 104 runs (spin-polarised): from 11 s (42 atoms, 6 k-points) to 75 s (70 atoms, 4 k-points) on 16 vCPUs, summing to 43 min.", "PBEsol+U single point, 4 runs (14 atoms, spin-polarised): from 38 s (3×3×3 k-mesh, light settings) to 56 s (32 k-points) on 4 vCPUs (Intel Xeon), summing to 3.1 min.", "PBEsol+U single point, 2 runs (14 atoms, spin-polarised): 24 s (6×6×6 k-mesh) and 38 s (7×7×7 k-mesh) on 16 vCPUs (AMD EPYC).", "PBEsol+U search for the lowest filling of the orbitals, 2 runs (14 atoms, spin-polarised, light settings): 12 s (16 k-points) and 31 s (12 k-points) on 4 vCPUs.", "PBEsol+U relaxation (14 atoms, 75 k-points, spin-polarised, 5 steps): 21 s on 16 vCPUs (AMD EPYC).", "PBEsol+U single point with band energies, 2 runs (14 atoms, 7×7×7 k-mesh, spin-polarised): 35 s (bands at 13 k-points) and 51 s (bands at 219 k-points) on 16 vCPUs (AMD EPYC).", "phono3py and FourPhonon, phonon Boltzmann transport with three-phonon scattering and randomly sampled four-phonon processes, after a fit of force constants to given forces (14 atoms, 700 three-phonon q-points): 5.5 min on 16 vCPUs (AMD EPYC).", "Together these used 14 vCPU-hours."]}}